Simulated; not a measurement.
{"step": "SiHCl3* → SiCl3* + H*", "covered_by": "F*, 8 in the cell, or 5.1 a nm²", "face": "PtSi(011)", "about": "Part of a network of reactions for the thermal atomic layer deposition of PtSi on itself. The slab was cut from the crystal at rev-vdW-DF2's lattice (a = 5.657, b = 3.626, c = 5.967 Å), and is 8.2 Å thick, with its lowest 50% of atoms held and Si outermost. In rev-vdW-DF2 it had the lowest surface energy of 37 endings of 9 low-index faces that aren't polar, each in its smallest cell, at chemical potentials midway between those of the film's equilibria with its two neighbouring solids. In rev-vdW-DF2's tests of this slab with Cl, CO and an adatom, a finer k-mesh than the energies' moved an energy of adsorption by up to 0.02 eV (1.4%), and more held layers by 0.11 eV (9.7%), where the percentages are of those energies' mean size.", "method": "Plane-wave PAW DFT in our DFT code. rev-vdW-DF2 made the structures and vibrations, from starts that learned potentials proposed, and r²SCAN+rVV10, optB88-vdW and RPBE are single points on those structures. optB88-vdW is close kin to rev-vdW-DF2, so their agreement shows little. RPBE has no dispersion, so it binds large fragments too weakly, to the slab and to each other. A star marks what is adsorbed. Energies are electronic, with no zero-point energy unless they say so. PET-MAD ran with D3 dispersion. The slab is Pt48Si48, with its lowest 48 atoms held, in a cell of 1.58 nm² by 25 Å, with a dipole correction. Its k-mesh is 2×2 shifted for structures and 2×2 shifted for energies, which are extrapolated from a Gaussian smearing of 0.2 eV. Each energy had a search for lower electronic states. rev-vdW-DF2's also tested for a magnet, and the other methods have spin only where it found one. In a bond or a structure the slab's atoms are marked (s) and the layer's (l), and z is from the slab's highest atom under the layer alone. Atoms count as bonded within 1.22 times the sum of their covalent radii plus 0.1 Å, and hollows of different stacking aren't told apart. Wavenumbers are with the slab held still, so by the reduced mass the stretch of a bond to one of its atoms is too low, by up to about half where that atom is much the lighter. The layer is held still too, so the stretch of a heavy atom's bond to one of its light atoms can be several times too low. The layer's copies are spectators, and whatever the equation names is added to them. Every structure has that same count, which stay whole on the slab but are arranged anew, and its energy is taken against the layer alone, as its own search arranged it, which needn't be the lowest way. What is added can squeeze the spectators into the rest of a small cell, which can cost more than on a wide face at this coverage. Only a metal atom that is added, bare or in a complex, may bond to spectators, and not if one of its ligands is their like. Any other bond to one counts as another species, and so as another step. Whether such a layer would form, or last at a process's temperature, isn't tested here. Each reactant and product is at its lowest found, in a cell of its own with the whole layer. But SiHCl3* was sought by landing the free molecule, so a lower form may lie behind a barrier. A path may pass through such a form, and the values still count from the given one.", "the_layer_alone_in_rev-vdW-DF2": {"copies_by_their_bonds": {"F to 1 Si": 8}}, "search": "The learned potential PET-MAD began 18 scans and 40 guesses with the bonds half made, tried tops in 112 further arrangements of the spectators, and refined the lowest. A further search put DFT's top on the clean face among the spectators. DFT tried only the lowest few paths, and a lower one may exist. Moves between sites, of the spectators too, are taken to be faster than the step.", "known_errors": ["Against 15 barriers of small molecules on Ru, Rh, Ir and NiAl, derived from measurements (three are those of functionals that match molecular beams, one of them RPBE), the mean absolute error was 0.41 eV (46% of the mean size) in rev-vdW-DF2, 0.50 (55%) in r²SCAN+rVV10, 0.35 (39%) in optB88-vdW and 0.16 (18%) in RPBE. On average rev-vdW-DF2 put the 7 from the gas 0.56 eV (77%) too low, the 5 splittings on the surface 0.29 eV (31%) too low and the 3 recombinations 0.28 eV (22%) too high. In rev-vdW-DF2, 29 differences between them of over 0.2 eV (0.87 on average) were 58% off, and 86% had the right sign. So rev-vdW-DF2 missed our pass mark (0.2 eV and 25%, with differences under 50% off and 85% right in sign). RPBE met it. Trends between faces are barely tested. No measured case had a halogen, a precursor or a large ligand, or was on Mo or a silicide.", "That check is of clean faces. Among spectators only two values were checked, water's binding among O on Ru and CO's barrier to burning among O on Rh (with 0.44 of a layer, against the measured 0.5), and the mean absolute error was 0.18 eV (20% of the mean size) in rev-vdW-DF2, 0.33 (37%) in r²SCAN+rVV10, 0.18 (21%) in optB88-vdW and 0.27 (30%) in RPBE. These are too few for a pass.", "A lower arrangement may exist. A fragment that is no step's reactant has seldom had such a start.", "Of 161 random states and tops on covered faces, a search twice as long from another seed found one lower by over 0.1 eV for 29 (18%), by 1.12 eV at most, and only a higher one for 25. It found one for 1 of the 2 that had none.", "In 14 random cases with no spin in the narrower cells, VASP's r²SCAN+rVV10 gave the saddles' heights over their two ends within 0.008 eV of this program's on average (1.0% of their mean size), and 0.04 eV at worst."], "outcome": "The top is a saddle that was converged on DFT's forces, with a negative curvature along its mode. DFT relaxations from its two sides gave the structures before and after it. Those could stop at 0.05 eV/Å, so either may be a shelf and no true minimum.", "top_above_the_reactants_eV": {"covered": {"rev-vdW-DF2": 0.81, "r²SCAN+rVV10": 0.8, "optB88-vdW": 0.88, "RPBE": 1.3, "range": "0.50 eV, 53% of their mean size (0.08 eV without RPBE)"}, "clean": {"rev-vdW-DF2": 0.31, "r²SCAN+rVV10": 0.29, "optB88-vdW": 0.38, "RPBE": 0.34}}, "top_above_the_free_molecule_eV": {"covered": {"rev-vdW-DF2": 0.47, "r²SCAN+rVV10": 0.37, "optB88-vdW": 0.4, "RPBE": 1.59, "range": "1.22 eV, 172% of their mean size (0.10 eV without RPBE)", "signs": "agree"}, "clean": {"rev-vdW-DF2": -0.07, "r²SCAN+rVV10": -0.12, "optB88-vdW": -0.11, "RPBE": 0.57}}, "rise_of_the_top_from_the_clean_face_eV": {"rev-vdW-DF2": 0.53, "r²SCAN+rVV10": 0.5, "optB88-vdW": 0.51, "RPBE": 1.02, "range": "0.52 eV, 81% of their mean size (0.03 eV without RPBE)", "signs": "agree"}, "rates": {"about": "By transition-state theory, at kT/h over the highest in free energy of the top and the two sides, with no tunnelling, diffusion or count of equivalent paths. Where two fragments meet, a constant is per site, and is to be multiplied by both coverages. The adsorbate's atoms vibrate harmonically on a rigid slab, with imaginary modes and those under 50 cm⁻¹ raised to that, which understates the entropy of what is loosely bound. They leave out the layer's own vibrations and the entropy of its arrangements. The products apart have no energy here, so no rise to them is counted.", "°C": [200, 300, 400], "forward": {"rev-vdW-DF2_zero_point_change_to_the_top_eV": -0.05, "rev-vdW-DF2_prefactor_over_the_top_at_300_°C_per_s": "4.1e+11", "log10_rate_constant_per_s": {"rev-vdW-DF2": [3.6, 5.0, 6.0], "r²SCAN+rVV10": [3.6, 5.0, 6.0], "optB88-vdW": [2.8, 4.3, 5.4], "RPBE": [-1.7, 0.7, 2.3], "range": [5.3, 4.3, 3.7], "range_without_RPBE": [0.8, 0.7, 0.6]}}, "from_the_gas": {"about": "Of an ideal gas that is trapped at every collision, and then either leaves or takes this step, on 15 sites a nm². It assumes a free way to where the path begins, which may be a ready hole in the layer, so the real chance may be orders of magnitude lower.", "collisions_per_site_and_s_at_10_Pa": [6900.0, 6300.0, 5800.0], "log10_chance_per_collision_if_the_way_in_is_free": {"rev-vdW-DF2": [-9.5, -8.5, -7.8], "r²SCAN+rVV10": [-8.5, -7.7, -7.1], "optB88-vdW": [-8.8, -8.0, -7.3], "RPBE": [-21.5, -18.4, -16.2], "range": [13.0, 10.7, 9.1], "range_without_RPBE": [1.0, 0.8, 0.7]}}}, "in_rev-vdW-DF2": {"apart": {"SiHCl3*": "it lies clear of the slab", "H*": "H to 1 Pt"}, "along_the_path": {"before": {"eV_against_the_top_on_the_structures_mesh": -0.79, "parting_Si2–H3_Å": 1.49, "bonded": "no bond to the slab"}, "top": {"eV_against_the_top_on_the_structures_mesh": 0.0, "parting_Si2–H3_Å": 1.77, "bonded": "Si to 1 Pt; H to 1 Pt"}, "after": {"eV_against_the_top_on_the_structures_mesh": -0.27, "parting_Si2–H3_Å": 2.41, "bonded": "Si to 1 Pt; H to 2 Pt"}}, "at_the_top": {"bonds_to_the_slab_Å": {"Si2–Pt(s)": [2.76], "H3–Pt(s)": [1.67]}, "own_bonds_Å": {"Cl1–Si2": 2.04, "Si2–H3": 1.77, "Si2–Cl4": 2.04, "Si2–Cl5": 2.05}, "bader_charge_e": 0.19, "bader_charges_e": {"Cl1": -0.68, "Si2": 2.5, "H3": -0.25, "Cl4": -0.7, "Cl5": -0.68}, "work_function_eV": {"the_layer_alone": 6.17, "with_it": 5.9}, "wavenumbers_cm-1": "146i 45 56 81 108 112 159 191 202 405 450 567 578 703 1739", "to_the_nearest_spectators_Å": ["Cl1–F(l) 2.92", "Cl1–F(l) 2.93", "Cl4–F(l) 3.10"], "structure_Å": "Cl1 0.00 0.00 3.36; Si2 1.19 -1.25 2.28; H3 1.98 -1.34 0.71; Cl4 0.49 -3.15 2.57; Cl5 3.09 -1.04 3.01; Pt(s) 0.90 -0.72 -0.41; F(l) 1.52 1.82 1.66; F(l) -2.03 -1.00 1.50; F(l) 3.31 -3.98 1.55"}}, "notes": ["The two faces' tops are bound in unlike ways, so their difference includes a change of path.", "In RPBE the reactant lies above the free molecule at this structure, so barriers and rates from that state mean little there."], "run_times": ["a search for a fragment's layers with the learned potential PET-MAD (120 atoms): 4,439 s on 16 vCPUs (AMD EPYC).", "anneals by molecular dynamics, and relaxations with a learned potential, and not DFT (104 atoms): 102 s on one shared H100.", "relaxations with a learned potential, and not DFT (104 atoms): 1 s on one shared H100.", "rev-vdW-DF2 relaxation of a slab in our DFT code, 3 runs (104 atoms): 104 to 130 s each on 16 vCPUs (AMD EPYC, Intel Xeon).", "rev-vdW-DF2 single point on a slab in our DFT code, with a search for lower electronic states, 3 runs (104 to 109 atoms): 52 to 451 s each on 16 vCPUs (AMD EPYC, Intel Xeon).", "a search for a fragment's poses with the learned potential PET-MAD (101 atoms): 455 s on 16 vCPUs (AMD EPYC).", "a search for a step's saddles with the learned potential PET-MAD, 3 runs (101 to 109 atoms): 1,545 to 3,346 s each on 16 vCPUs (AMD EPYC, Intel Xeon).", "a search for a fragment's poses among spectators with the learned potential PET-MAD (109 atoms): 668 s on 16 vCPUs (Intel Xeon).", "rev-vdW-DF2 search for a saddle and its ends in our DFT code, with the learned potential PET-MAD choosing the steps, 2 runs (109 atoms): 1,040 to 1,730 s each on 16 vCPUs (Intel Xeon).", "r²SCAN+rVV10 single point on a slab in our DFT code, with a search for lower electronic states, 2 runs (104 to 109 atoms): 228 to 287 s each on 16 vCPUs (AMD EPYC, Intel Xeon).", "optB88-vdW single point on a slab in our DFT code, with a search for lower electronic states, 2 runs (104 to 109 atoms): 65 to 79 s each on 16 vCPUs (AMD EPYC, Intel Xeon).", "RPBE single point on a slab in our DFT code, with a search for lower electronic states, 2 runs (104 to 109 atoms): 36 to 43 s each on 16 vCPUs (AMD EPYC, Intel Xeon).", "rev-vdW-DF2 force constants of an adsorbate by finite differences in our DFT code (109 atoms): 1,111 s on 16 vCPUs (Intel Xeon)."]}